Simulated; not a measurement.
{"formula": "Li2MnN2", "space_group": "P-3m1", "property": "electric field gradients and quadrupole couplings", "method": {"name": "r²SCAN", "program": "dft", "known_error": "In our tests on 74 crystals, none a known magnet or with a U, 83 quadrupole couplings lay typically 10% from the measured ones, but small ones can be far off, and in four salts with nearly degenerate d orbitals Fe's Mössbauer splittings were mostly 1.6 to 3 times too large."}, "notes": ["The gradients are for atoms at rest. Vzz is the tensor's principal value of largest size. A coupling is the size of eQVzz/h, for the isotope's tabulated quadrupole moment Q (Stone, IAEA, INDC(NDS)-0833, 2021).", "The gradients are those of the magnetic state, whose order, uneven filling of the orbitals or slight distortion can give a site a gradient or an asymmetry that the structure's symmetry forbids. Where it makes a site's atoms differ, the largest is given. An NQR line leaves out the hyperfine field of that order, which would split it.", "The remaining notes are on the crystal's structure and ground state.", "r²SCAN can choose the wrong magnetic order, or give one to a crystal that really has none."], "caution": "The crystal's structure or ground state is in some doubt; see the notes after the results.", "values": {"sites": {"Li": {"Vzz_1e21_V_per_m2": 0.139, "asymmetry": 0.03, "isotope": "7Li", "quadrupole_coupling_size_MHz": 0.135, "highest_NQR_line_MHz": 0.067}, "Mn": {"Vzz_1e21_V_per_m2": -0.22, "asymmetry": 0.01, "Vzz_axis": "at 51° to its shortest bond (to N)", "isotope": "55Mn", "quadrupole_coupling_size_MHz": 1.76, "highest_NQR_line_MHz": 0.527}, "N": {"Vzz_1e21_V_per_m2": -0.44, "asymmetry": 0.17, "isotope": "14N", "quadrupole_coupling_size_MHz": 0.219, "highest_NQR_line_MHz": 0.173}}}, "structure": {"cell": {"a": 2.987, "c": 5.325}, "sites": [["Li", "2d", "1/3", "2/3", 0.3599], ["Mn", "1a", 0, 0, 0], ["N", "2d", "1/3", "2/3", 0.7961]], "relaxed_in": "r²SCAN", "starting_structure": "a calculated one from the Materials Project"}, "ground_state": {"method": "r²SCAN", "program": "dft", "energy_above_hull_meV_per_atom": 0, "magnetic_order": "antiferromagnetic"}, "notes_on_the_results": {"notes": ["By Löwdin's projections, Mn's d orbitals hold 5.25 electrons, and dxy + dx²−y² − (dxz + dyz)/2 − dz² is −0.04, with z along the axis of Vzz. These counts move charge from anions to cations, so they compare only between sites with like neighbours, and to about 0.03 electron. A positive imbalance makes Vzz more positive, but uneven p orbitals, which aren't counted, often outweigh it.", "The remaining notes are on the crystal's structure and ground state.", "A non-collinear magnetic order, of which none was calculated, is likely to be lower.", "In its magnetic order, a distortion shifts atoms by up to 0.01 Å, which is averaged out in the structure that is given.", "Without a U, the gap in r²SCAN of a compound with moments on an open d shell can be several times too narrow."]}, "run_times": {"this_property": ["r²SCAN single point with electric field gradients (20 atoms, 384 k-points, spin-polarised): 38 s on 16 vCPUs (Intel Xeon).", "r²SCAN single point (20 atoms, 384 k-points, spin-polarised): 45 s on 16 vCPUs (Intel Xeon).", "Together these used 22 vCPU-minutes."]}}